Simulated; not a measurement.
{"material": "amorphous SiO₂/largely crystalline HfO₂ with an oxide layer of Sm, at 3.6×10¹⁴ cations/cm²", "family": "thinner and thicker dipole layers between amorphous silica and largely crystalline hafnia", "design": {"dopant": "Sm", "codopant": null, "share": 50, "cations": 4}, "added_cations_1e14_per_cm2": {"Sm": 3.63}, "method": "Learned potentials made this structure. NEP89 quenched the two films, and PET-MAD relaxed them, and then, with every mass set to 25 u, melted the middle of the stack at 5000 K, held it at 3200 K for 4.5 ps, cooled it to 1400 K in 9 ps and then to 100 K, and relaxed it. r²SCAN in our DFT code at 500 eV (PAW, Γ point, dipole correction) then relaxed it for up to 12 steps, towards 0.12 eV/Å. Atoms tagged 0 stayed where the potentials put them, and those tagged 2 moved as one body. The undoped stacks' and crystalline oxides' values were calculated beforehand in our DFT code, with the same PAW files. A threshold shift is the vacuum step of a blank, which is the same stack with a layer of HfO₂, less this stack's. The learned potential is poor for open 4f shells, so it melted Y in place of Sm, and only the DFT relaxation tells the two apart. There Sm is trivalent, with its 4f electrons held in the core, so their levels are left out of the gap. The blank's layer has as many cations as this one. What HSE06 adds to the blank is taken from a blank with eight. No cell was tested for whether bonds still join the silica to the hafnia.", "check_against_measurements": "At this dose the method failed its check. With La, Al and Y, mean shifts from the blank were 0.165 V off, where predicting no shift gives 0.166, though the three came out in the measured order. From the stack with no layer, which wasn't the check's zero, they were 0.05 V off. The measured values were interpolated or scaled from other doses, and the other elements and quantities are unchecked at this one. No measured shift was compared for Sm.", "limits": "There is no silicon channel, gate metal or fixed charge, and the layer was put at the interface by hand. The potentials have no explicit long-range electrostatics. PET-MAD's energies favour large dipoles more than r²SCAN's do, so it probably exaggerates differences between layers. The slab's free faces can set its gap. The melt's height is fixed by an assumed volume for each oxide, which the added thickness mostly repeats.", "note": "This is one small glass. Its step scatters from glass to glass by 0.6 to 1.2 V, depending on the layer, so only the mean of many is a prediction. A state's shares are as our DFT code divides it among the atoms, and another division would give other shares.", "caution": "Some of these results are doubtful; see the notes after them.", "zero_of_the_shifts": "The blank only adds HfO₂ to HfO₂, which should shift nothing, yet its vacuum step lies 0.21 ± 0.05 V from that of the stack with no layer, for an unknown cause. So the zero of these shifts is unsure by about that much, and those from the blank were mostly more negative than the measured ones.", "threshold_shift_of_all_cells_V": {"mean": -0.344, "standard_error": 0.074, "cells": 128, "mean_from_the_stack_with_no_layer": -0.13}, "r2SCAN": {"vacuum_step_hafnia_less_silica_eV": -2.44, "slab_gap_eV": 4.143, "highest_filled_state_shares": {"O": 0.96, "Si": 0.03, "Hf": 0.0, "Sm": 0.0}, "lowest_empty_state_shares": {"O": 0.39, "Si": 0.0, "Hf": 0.6, "Sm": 0.01}, "threshold_shift_V": 0.484, "largest_force_left_eV_per_angstrom": 0.346, "dopants": {"Sm": {"effective_coordination_number": 5.38, "oxygen_bond_angstrom": 2.307, "share_of_its_oxygens_on_Si": 0.61, "share_of_its_oxygens_on_Hf": 0.61}}, "Si_O_Si_bridges": 39, "oxygens_on_one_Si": 18, "O_O_bonds": 0}, "structure_from_the_learned_potentials": {"cell_angstrom": [10.5, 10.5, 28.0], "elements": "O O O O O Si O Si O O O O Si O Si O Si O Si O O O O Si O Si Si Si O Si O O O Si O Si Si O Si Si O O Si O O Si O Si O O O O O O O Si Si O O O O Si O O O O O O Si O O Si O O O O Hf O Hf Hf Hf Hf O O O O O O O Hf O O O O O O Hf O Hf Hf O O O O O O Hf O O O O Hf O Hf O O O Hf O Hf O O O O Hf O O O O O Hf Hf Hf O O Hf Hf O O Hf O Hf Hf Hf Sm O O O O O O Sm Sm Sm", "tags": "1110100010101001100111111110100100011111110100100011001110100000010000101121112222212122212111212212111121221121212122222211221222121111121121121111111111", "positions_angstrom": [[4.843, 0.999, 10.839], [2.281, 7.854, 10.181], [6.016, 6.643, 15.268], [7.817, 4.798, 8.16], [0.831, 4.479, 11.892], [1.522, 1.25, 6.409], [5.402, 3.393, 7.903], [4.64, 0.647, 6.54], [6.674, 8.098, 11.949], [2.52, 8.545, 5.589], [4.134, 4.651, 9.916], [1.077, 5.396, 6.89], [4.784, 10.486, 9.566], [9.558, 6.74, 8.121], [8.636, 4.002, 7.004], [9.381, 0.998, 9.314], [2.446, 8.066, 11.802], [3.071, 0.876, 6.295], [10.462, 2.067, 8.763], [3.714, 7.102, 12.24], [1.185, 7.591, 12.76], [7.482, 6.895, 9.7], [1.555, 4.124, 16.306], [9.686, 4.92, 11.865], [10.195, 10.394, 11.632], [10.481, 6.972, 13.664], [7.061, 8.327, 10.384], [1.106, 8.886, 6.307], [2.54, 6.632, 15.442], [4.436, 5.568, 5.908], [0.708, 10.421, 5.846], [0.663, 2.685, 10.08], [4.964, 9.688, 5.907], [10.241, 6.297, 6.702], [1.336, 2.779, 5.804], [0.034, 0.597, 13.038], [5.87, 2.026, 16.634], [7.814, 1.046, 11.469], [4.25, 1.896, 12.037], [8.889, 0.207, 10.648], [5.324, 3.024, 12.452], [9.393, 5.095, 10.28], [2.011, 4.146, 6.436], [0.754, 2.008, 12.745], [1.316, 8.785, 7.933], [4.153, 4.334, 8.388], [2.886, 2.759, 11.551], [5.995, 3.208, 6.379], [0.04, 7.7, 5.924], [4.352, 5.691, 7.529], [9.443, 6.378, 12.568], [0.963, 10.276, 14.131], [7.597, 3.036, 6.273], [9.241, 5.176, 6.034], [3.196, 10.13, 9.508], [1.256, 2.94, 11.535], [1.878, 5.174, 15.066], [9.753, 3.099, 7.745], [8.781, 3.813, 12.558], [5.626, 4.54, 5.514], [3.855, 8.33, 7.828], [4.02, 8.399, 6.198], [4.667, 7.1, 5.462], [5.421, 1.825, 5.775], [1.115, 1.322, 7.954], [8.364, 9.258, 10.188], [2.792, 3.655, 7.789], [5.012, 0.698, 8.125], [2.661, 8.774, 8.85], [3.067, 4.83, 5.394], [3.887, 1.208, 13.455], [8.626, 5.834, 9.09], [5.624, 0.45, 16.742], [5.848, 0.139, 19.051], [2.43, 2.051, 22.604], [2.645, 5.702, 18.928], [4.11, 10.043, 17.989], [6.372, 2.655, 15.215], [7.679, 8.449, 22.177], [2.428, 5.862, 21.082], [0.679, 8.45, 22.18], [0.679, 3.198, 22.18], [7.68, 6.976, 20.789], [4.622, 8.099, 17.621], [0.678, 9.7, 20.595], [3.146, 0.092, 16.213], [0.68, 1.727, 20.79], [5.93, 7.304, 22.604], [0.68, 4.45, 20.597], [5.486, 7.432, 13.348], [9.427, 9.743, 22.551], [9.209, 0.782, 13.988], [2.475, 0.616, 18.825], [10.046, 8.791, 17.355], [9.428, 2.051, 22.603], [9.337, 0.318, 19.002], [4.18, 8.448, 22.181], [7.678, 1.726, 20.789], [7.926, 4.179, 18.489], [5.928, 5.862, 21.082], [4.344, 5.464, 16.971], [7.559, 8.04, 17.817], [6.739, 2.703, 17.864], [5.984, 5.392, 18.899], [2.429, 7.302, 22.606], [9.389, 5.823, 18.953], [5.928, 0.613, 21.079], [9.429, 7.302, 22.605], [8.159, 10.499, 16.406], [4.548, 8.814, 14.382], [4.177, 4.448, 20.598], [2.77, 7.006, 17.351], [7.678, 9.699, 20.594], [3.128, 10.084, 14.172], [4.177, 9.698, 20.596], [0.452, 5.6, 14.432], [2.426, 9.744, 22.554], [2.428, 0.613, 21.08], [0.679, 6.977, 20.791], [9.429, 0.614, 21.078], [5.929, 2.053, 22.604], [5.928, 4.494, 22.556], [9.798, 7.918, 14.848], [7.839, 5.499, 16.917], [7.679, 3.198, 22.18], [4.179, 1.726, 20.791], [9.694, 3.359, 18.155], [4.178, 6.975, 20.793], [7.677, 4.449, 20.596], [2.426, 4.493, 22.557], [6.082, 6.731, 17.221], [9.429, 5.863, 21.081], [7.606, 10.057, 18.239], [2.78, 9.553, 12.249], [4.385, 2.791, 16.929], [9.815, 9.99, 15.559], [4.113, 4.193, 18.521], [9.428, 4.492, 22.553], [2.213, 8.724, 18.103], [9.344, 6.933, 17.201], [5.929, 9.744, 22.553], [0.696, 10.043, 18.476], [0.75, 4.533, 18.399], [4.179, 3.198, 22.181], [2.186, 1.994, 16.772], [3.0, 4.435, 14.141], [2.327, 3.237, 18.602], [0.47, 0.644, 16.771], [5.783, 9.206, 9.771], [5.534, 5.464, 13.092], [0.725, 6.322, 17.338], [3.828, 4.887, 11.923], [7.467, 2.29, 13.101], [5.097, 4.494, 14.922]]}, "structure_after_r2SCAN": {"cell_angstrom": [10.5, 10.5, 28.0], "elements": "O O O O O Si O Si O O O O Si O Si O Si O Si O O O O Si O Si Si Si O Si O O O Si O Si Si O Si Si O O Si O O Si O Si O O O O O O O Si Si O O O O Si O O O O O O Si O O Si O O O O Hf O Hf Hf Hf Hf O O O O O O O Hf O O O O O O Hf O Hf Hf O O O O O O Hf O O O O Hf O Hf O O O Hf O Hf O O O O Hf O O O O O Hf Hf Hf O O Hf Hf O O Hf O Hf Hf Hf Sm O O O O O O Sm Sm Sm", "tags": "1110100010101001100111111110100100011111110100100011001110100000010000101121112222212122212111212212111121221121212122222211221222121111121121121111111111", "positions_angstrom": [[4.825, 0.993, 10.936], [2.28, 7.849, 10.17], [6.454, 6.725, 14.981], [7.817, 4.798, 8.16], [0.893, 4.461, 11.904], [1.522, 1.25, 6.409], [5.402, 3.393, 7.903], [4.64, 0.647, 6.54], [6.986, 8.223, 11.865], [2.52, 8.545, 5.589], [4.166, 4.592, 9.915], [1.077, 5.396, 6.89], [4.801, 10.52, 9.596], [9.558, 6.74, 8.121], [8.636, 4.002, 7.004], [9.396, 0.998, 9.277], [2.53, 8.175, 11.754], [3.071, 0.876, 6.295], [10.462, 2.067, 8.763], [3.886, 7.358, 12.146], [1.355, 7.534, 12.738], [7.438, 6.856, 9.656], [1.84, 4.147, 16.238], [9.758, 4.923, 11.847], [10.266, 10.238, 11.503], [10.649, 6.964, 13.66], [7.142, 8.345, 10.256], [1.106, 8.886, 6.307], [2.889, 6.679, 15.313], [4.436, 5.568, 5.908], [0.708, 10.421, 5.846], [0.682, 2.721, 10.052], [4.964, 9.688, 5.907], [10.241, 6.297, 6.702], [1.336, 2.779, 5.804], [0.127, 0.451, 12.9], [6.121, 2.239, 16.576], [7.829, 0.789, 11.366], [4.24, 1.924, 12.142], [8.959, 0.064, 10.519], [5.358, 2.993, 12.606], [9.449, 5.156, 10.28], [2.011, 4.146, 6.436], [0.733, 1.915, 12.63], [1.316, 8.785, 7.933], [4.153, 4.334, 8.388], [2.91, 2.764, 11.578], [5.995, 3.208, 6.379], [0.04, 7.7, 5.924], [4.352, 5.691, 7.529], [9.57, 6.35, 12.63], [1.057, 10.199, 14.028], [7.597, 3.036, 6.273], [9.241, 5.176, 6.034], [3.219, 10.116, 9.53], [1.287, 2.914, 11.506], [2.149, 5.231, 15.038], [9.753, 3.099, 7.745], [8.86, 3.793, 12.496], [5.626, 4.54, 5.514], [3.855, 8.33, 7.828], [4.02, 8.399, 6.198], [4.667, 7.1, 5.462], [5.421, 1.825, 5.775], [1.115, 1.322, 7.954], [8.477, 9.171, 9.884], [2.792, 3.655, 7.789], [5.012, 0.698, 8.125], [2.661, 8.774, 8.85], [3.067, 4.83, 5.394], [3.782, 1.277, 13.595], [8.626, 5.834, 9.09], [5.395, 0.812, 16.685], [6.48, 0.109, 18.803], [3.002, 2.157, 22.421], [3.191, 5.779, 18.766], [4.592, 10.011, 18.037], [6.846, 2.672, 15.203], [8.251, 8.555, 21.994], [3.0, 5.968, 20.899], [1.251, 8.556, 21.997], [1.252, 3.304, 21.996], [8.252, 7.082, 20.606], [5.14, 8.175, 17.402], [1.25, 9.806, 20.412], [3.16, -0.385, 16.214], [1.252, 1.833, 20.606], [6.502, 7.41, 22.42], [1.252, 4.556, 20.414], [5.75, 7.531, 13.173], [9.999, 9.849, 22.367], [9.307, 0.65, 13.867], [2.997, 0.71, 18.671], [10.457, 8.875, 17.25], [10.0, 2.157, 22.42], [9.971, 0.37, 18.87], [4.752, 8.555, 21.997], [8.25, 1.832, 20.606], [8.4, 4.308, 18.316], [6.5, 5.968, 20.898], [4.826, 5.643, 16.8], [8.099, 7.999, 17.619], [6.788, 2.998, 17.894], [6.522, 5.6, 18.729], [3.001, 7.408, 22.422], [9.862, 5.865, 18.767], [6.5, 0.719, 20.896], [10.001, 7.408, 22.422], [8.382, 10.653, 16.438], [4.914, 9.014, 14.159], [4.749, 4.554, 20.415], [3.276, 7.112, 17.229], [8.25, 9.806, 20.41], [3.271, 9.985, 14.169], [4.749, 9.805, 20.413], [0.66, 5.663, 14.52], [2.998, 9.85, 22.37], [3.0, 0.72, 20.897], [1.251, 7.083, 20.607], [10.001, 0.72, 20.895], [6.501, 2.159, 22.421], [6.5, 4.6, 22.372], [10.013, 7.929, 14.855], [8.327, 5.536, 16.684], [8.251, 3.304, 21.997], [4.751, 1.832, 20.607], [10.118, 3.409, 18.072], [4.751, 7.081, 20.61], [8.249, 4.555, 20.413], [2.998, 4.599, 22.373], [6.577, 6.811, 16.952], [10.001, 5.969, 20.897], [8.282, 9.934, 18.232], [2.742, 9.672, 12.205], [4.741, 3.178, 16.545], [10.068, 10.133, 15.544], [4.679, 4.309, 18.32], [10.0, 4.598, 22.37], [2.763, 8.66, 18.342], [9.854, 6.962, 16.908], [6.501, 9.85, 22.37], [1.294, 10.072, 18.251], [1.236, 4.556, 18.241], [4.751, 3.304, 21.998], [2.765, 1.995, 16.516], [3.187, 4.434, 14.081], [2.89, 3.318, 18.411], [0.803, 0.773, 16.608], [5.821, 9.244, 9.779], [5.603, 5.599, 12.76], [1.232, 6.42, 17.271], [3.666, 5.101, 11.861], [7.59, 2.136, 13.003], [5.472, 4.532, 14.649]]}, "notes_on_the_results": {"known_limit": "Where our DFT code holds a lanthanide's 4f shell in the core, it uses pslibrary's PAW files with an added f projector. That projector was set by agreement with VASP, so a repeat in VASP isn't wholly independent. "}, "run_times": ["melt and quench of 2 cells with the learned potential PET-MAD, 64 runs (154 atoms): 2,962 to 6,970 s each on 4 vCPUs (AMD EPYC).", "r²SCAN relaxation in our DFT code, 128 runs (154 atoms): 125 to 928 s each on 16 vCPUs (AMD EPYC, Intel Xeon).", "HSE06 single point in our DFT code, 4 runs (154 atoms): 391 to 704 s each on 16 vCPUs (AMD EPYC, Intel Xeon)."]}